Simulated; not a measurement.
{"formula": "LaOF", "space_group": "R-3m", "property": "point defect", "of": {"defect": "interstitial H"}, "method": {"name": "r²SCAN supercell at one k-point, searched from several starting structures in PBEsol, relaxed in VASP, given its energies by single points in our DFT code, corrected for its size, and set against HSE06's band edges", "program": "VASP 6.6.1 for the supercells' structures, with our DFT code for their energies, our DFT code for the band edges and the permittivity, and pydefect 0.10.1 for the correction", "known_error": "Hydrogen's levels were 0.07 eV from measured ones on average in eight semiconductors, though in wide gaps it came out deep where a shallow state is also seen; formation energies were 0.5 eV off for Schottky and Frenkel pairs, nearly all in halides, and a like calculation of neutral oxygen vacancies was 0.8 eV off. All those tests but the oxygen vacancies' had VASP's energies for the supercells, and not our DFT code's. The cells weren't relaxed again in our DFT code, which would usually change the energies only slightly."}, "notes": ["Charges from +1 to −1 were calculated, in a supercell of 66 atoms whose images lie 10.7 Å apart. There, at one mean-value k-point, away from Γ, VASP relaxed eleven defect structures with PBEsol, and then, with r²SCAN, the best at each charge that the defect held. A relaxation stops, often at its first step in the second functional, once it is predicted to gain under 4 meV more in the first or 8 meV in the second, and that gain is counted. One that runs out of steps may have up to 50 meV left. The size correction (after Kumagai and Oba) uses a static permittivity of 12.7 to 14.7 by axis.", "Only its likeliest places were calculated, so a lower one may have been missed. Only the nearest neighbours are listed, so longer bonds may be left out. HSE06 often makes so wide a gap too narrow, by a few tenths of an eV or, in the widest, by over 2 eV, so levels may lie further from one edge or both than is given, and one just inside the true gap may be missed. The edges' error also passes into the formation energies of charged states, and of those with a shallow or localised carrier.", "The remaining notes are on the crystal's structure and ground state.", "The gap in r²SCAN is typically 20 to 30% too narrow, by our tests."], "caution": "Some of these results are doubtful; see the notes after them.", "values": {"host_band_gap_eV": 5.85, "stable_charges": [1, -1], "transition_levels": [{"charges": "+1/-1", "above_valence_band_eV": 3.34, "below_conduction_band_eV": 2.51}], "formation_energy_with_fermi_level_at_valence_band_top_eV": {"+1": -1.71, "-1": 4.97}, "formation_energy_with_fermi_level_in_mid_gap_eV": 1.22, "growth_for_these_energies": {"favours_the_defect": "most", "chemical_potentials_from_elements_at_0_K_eV": {"H": -0.71}, "in_equilibrium_with": ["H₂ gas at 1000 K and 1 bar"]}}, "structure": {"cell": {"a": 4.049, "c": 20.224}, "sites": [["La", "6c", 0, 0, 0.2419], ["O", "6c", 0, 0, 0.1228], ["F", "6c", 0, 0, 0.3706]], "relaxed_in": "r²SCAN", "starting_structure": "a calculated one from the Materials Project"}, "ground_state": {"method": "r²SCAN", "program": "our DFT code", "energy_above_hull_meV_per_atom": 0, "magnetic_order": "none"}, "notes_on_the_results": {"notes": ["Aligned by the mean electrostatic potential, HSE06's valence-band top lies 0.66 eV below r²SCAN's, and its conduction-band bottom 0.50 eV above r²SCAN's, whose gap is 4.69 eV with the supercell's settings. Unless it is said below, a deep level stays put while those edges move, so its depth changes by that edge's shift.", "The formation energies and levels are from single points in our DFT code with r²SCAN, at the same k-point, on the structures that VASP relaxed: the perfect cell's and the defect's at charges of +1, 0 and −1. The elements' energies are our DFT code's too, as the chemical potentials are. The structures, the spins and the orbitals that decide which states count are VASP's. So are r²SCAN's own gap and band edges above.", "The level (+1/−1) takes more than one electron at once (negative U), and there the charge 0 lies 1.22 eV higher.", "At a charge of +1, it has 1 O at 0.97 Å. At a charge of −1, it has 6 O at 2.60 Å, 2 F at 2.69 Å and 6 La at 2.70 Å.", "Much of the conduction-band bottom lies on La, whose 4f levels r²SCAN misplaces, so the defect's levels are less sure than usual.", "With the Fermi level at the valence-band top, the formation energy is 2.85 eV at a charge of 0. By these runs that charge is never stable.", "H₂ is taken as no richer than at 1000 K and 1 bar, and all else is at 0 K. Steam and hydrogen's other gaseous compounds are counted only as solids at 0 K, so in a crystal that hydrogen reduces easily the true formation energy is higher. With the Fermi level less than 1.71 eV above the valence-band top, or less than 0.88 eV below the conduction-band bottom, its energy is below zero, so it would form until it had pushed the Fermi level back."]}, "run_times": {"this_property": ["Our DFT code, r²SCAN single point (6 atoms, 108 k-points): 5 s on 4 vCPUs (AMD EPYC).", "Our DFT code, HSE06 single point with band energies (6 atoms, 64 k-points, bands at 1 k-point): 16 s on 16 vCPUs (AMD EPYC).", "Our DFT code, r²SCAN single point with band energies (6 atoms, 196 k-points, bands at 4 k-points): 5 s on 4 vCPUs (AMD EPYC).", "Our DFT code, r²SCAN DFPT Γ-point phonons, permittivity and Born charges with their ground state (6 atoms, 108 k-points, further k-points of its own for the field's response): 23 s on 4 vCPUs (AMD EPYC).", "pydefect, finite-size charge corrections, 11 runs: 2 to 3 s each on 4 vCPUs (AMD EPYC), summing to 26 s.", "Our DFT code, r²SCAN single point, 4 runs (1 k-point): from 10 s (66 atoms) to 1.7 min (67 atoms, spin-polarised) on 4 vCPUs (Intel Xeon), summing to 3.5 min.", "Its runs, timed or not, include those on the perfect crystal, and any on an element, but not those behind its hull of competing phases."]}}